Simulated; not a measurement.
{"formula": "MgVBr4", "space_group": "P2/m", "property": "effective masses", "method": {"name": "r²SCAN+U+rVV10 without spin–orbit coupling or phonons, as the bare bands' conductivity masses, averaged over each edge's carriers at 300 K", "program": "The DFT code and BoltzTraP2 26.3.1"}, "notes": ["The layers lie in the ab plane.", "A carrier's mass is the harmonic mean over directions.", "The distance to the next band is the least at one k-point, among the states within 0.1 eV of the edge.", "The moments are held in their order, which a real crystal may have lost at 300 K. Another order, even of nearly the same energy, can halve or double a heavy mass.", "These masses can depend strongly on the U, and with the same U two codes differed by a quarter in one of our tests. Real carriers in such a crystal may hop as small polarons, which are left out.", "The remaining notes are on the crystal's structure and ground state.", "In our tests on five chlorides and bromides, the gap in r²SCAN with a U was up to 1.5 eV too narrow.", "r²SCAN+U+rVV10 can choose the wrong magnetic order, or give one to a crystal that really has none."], "caution": "Some of these results are doubtful; see the notes after them.", "structure": {"cell": {"a": 6.603, "b": 3.796, "c": 6.233, "beta": 89.84}, "sites": [["Mg", "1a", 0, 0, 0], ["V", "1e", 0.5, 0.5, 0], ["Br", "2m", 0.3347, 0, 0.76], ["Br", "2n", 0.1683, 0.5, 0.2406]], "relaxed_in": "r²SCAN+U+rVV10 (U = 1 eV on V)", "starting_structure": "a calculated one from the Alexandria database"}, "values": {"electron_mass_mₑ": 5.2, "electron_masses_by_direction_mₑ": {"along b": 2.1, "at 14° from c": 18, "at 14° from the normal to the bc plane": 27}, "electron_mass_within_layers_mₑ": 3.9, "electron_density_of_states_mass_mₑ": 11, "effective_density_of_conduction_states_at_300_K_per_cm3": 9.8e+20, "distance_to_the_next_conduction_band_of_its_spin_eV": 0.01, "hole_mass_mₑ": 9.6, "hole_masses_by_direction_mₑ": {"along b": 7.0, "at 4° from a": 8.3, "at 4° from the normal to the ab plane": 21}, "hole_mass_within_layers_mₑ": 7.6, "hole_density_of_states_mass_mₑ": 18, "effective_density_of_valence_states_at_300_K_per_cm3": 1.9e+21, "distance_to_the_next_valence_band_of_its_spin_eV": 0.0}, "ground_state": {"method": "r²SCAN+U+rVV10", "program": "dft", "energy_above_hull_meV_per_atom": 0, "magnetic_order": "antiferromagnetic"}, "notes_on_the_results": {"notes": ["The magnetic cell is twice as large as the crystal's primitive cell. That folds the bands, so the next band can be the same one, brought from another wavevector."], "on_the_method": {"known_error": "We have no test on magnets or on bands as narrow as its electrons' and holes', whose masses depend strongly on the functional and the U, and whose real carriers often hop as small polarons."}}, "run_times": {"this_property": ["r²SCAN+U+rVV10 single point with band energies, 6 runs (12 atoms, 120 k-points, spin-polarised): from 12 s (bands at 1 k-point) to 74 s (bands at 273 k-points) on 16 vCPUs, summing to 4.5 min.", "BoltzTraP2, band interpolation and Boltzmann transport (12 atoms, 10 bands, 568 irreducible k-points): 7 s on 4 vCPUs (Intel Xeon).", "Together these used 72 vCPU-minutes."]}}